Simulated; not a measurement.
{"material": "amorphous SiO₂/largely crystalline HfO₂ with an oxide layer of 50% La and 50% Sr", "family": "dipole layers between amorphous silica and largely crystalline hafnia", "design": {"dopant": "La", "codopant": "Sr", "share": 50}, "added_cations_1e14_per_cm2": {"La": 3.63, "Sr": 3.63}, "method": "Learned potentials made this structure. NEP89 quenched the two films, and PET-MAD relaxed them, and then, with every mass set to 25 u, melted the middle of the stack at 5000 K, held it at 3200 K for 4.5 ps, cooled it to 1400 K in 9 ps and then to 100 K, and relaxed it. r²SCAN at 500 eV (PAW, Γ point, dipole correction) then relaxed it for up to 12 steps, towards 0.12 eV/Å. Atoms tagged 0 stayed where the potentials put them, and those tagged 2 moved as one body. The undoped stacks' and crystalline oxides' values were calculated beforehand in the DFT code, with the same PAW files. A threshold shift is the vacuum step of a blank, which is the same stack with a layer of HfO₂, less this stack's.", "check_against_measurements": "This method missed its check: for six elements, differences between mean shifts were 0.32 V off, where 0.25 was allowed and predicting no change gives 0.44. That supports a large change's direction, and not its size. The other quantities are unchecked. Measured with Sr alone, in other stacks: the most negative of five caps of unknown dose (Kirsch et al., Applied Physics Letters, 2008), whose shifts were 0.25 to 0.6 V in size (Sivasubramani et al., VLSI Symposium 2007).", "limits": "There is no silicon channel, gate metal or fixed charge, and the layer was put at the interface by hand. The potentials have no explicit long-range electrostatics. PET-MAD's energies favour large dipoles more than r²SCAN's do, so it probably exaggerates differences between layers. The slab's free faces can set its gap. The melt's height is fixed by an assumed volume for each oxide, which the added thickness mostly repeats.", "note": "This is one small glass. Its step scatters from glass to glass by 0.6 to 1.2 V, depending on the layer, so only the mean of many is a prediction. A state's shares are as the DFT code divides it among the atoms, and another division would give other shares.", "zero_of_the_shifts": "The blank only adds HfO₂ to HfO₂, which should shift nothing, yet its vacuum step lies 0.26 ± 0.05 V from that of the stack with no layer, for an unknown cause. So the zero of these shifts is unsure by about that much, and those from the blank were mostly more negative than the measured ones.", "threshold_shift_of_all_cells_V": {"mean": -0.976, "standard_error": 0.083, "cells": 127, "mean_from_the_stack_with_no_layer": -0.716}, "r2SCAN": {"vacuum_step_hafnia_less_silica_eV": -0.68, "slab_gap_eV": 4.046, "highest_filled_state_shares": {"O": 0.95, "Si": 0.04, "Hf": 0.0, "La": 0.0, "Sr": 0.01}, "lowest_empty_state_shares": {"O": 0.57, "Si": 0.08, "Hf": 0.07, "La": 0.22, "Sr": 0.07}, "threshold_shift_V": -0.466, "largest_force_left_eV_per_angstrom": 0.057, "dopants": {"La": {"effective_coordination_number": 4.65, "oxygen_bond_angstrom": 2.394, "share_of_its_oxygens_on_Si": 0.59, "share_of_its_oxygens_on_Hf": 0.47}, "Sr": {"effective_coordination_number": 5.38, "oxygen_bond_angstrom": 2.542, "share_of_its_oxygens_on_Si": 0.65, "share_of_its_oxygens_on_Hf": 0.3}}, "Si_O_Si_bridges": 41, "oxygens_on_one_Si": 14, "O_O_bonds": 0}, "structure_from_the_learned_potentials": {"cell_angstrom": [10.5, 10.5, 29.0], "elements": "O O O O O O O O O Si O O Si Si O Si Si Si O O O O O O O Si O O O O O Si O O O O O O O O O O Si Si Si O Si O O O Si O O O Si Si O O Si Si Si O Si O Si Si O O Si O Si Si O Hf O O Hf Hf Hf O O Hf Hf O O O O Hf O O O O Hf Hf Hf Hf Hf O O O O Hf Hf O O O Hf O Hf O O O Hf Hf O O Hf O O Hf O Hf O O O Hf Hf O O O O O O Hf O O O O O O O O O O La La Sr O Sr O O O La La O O O Sr O Sr O O", "tags": "011011101101010001010010001001110010000111001101111111010001000001001111211122121221111211221111112221122222122211212222221212211111221222121111111111111111111111", "positions_angstrom": [[2.528, 2.356, 7.74], [2.438, 7.499, 11.072], [9.972, 9.165, 13.234], [9.384, 2.866, 5.467], [8.516, 0.668, 14.635], [9.9, 6.417, 12.283], [7.61, 10.322, 12.35], [5.701, 1.542, 8.125], [3.986, 2.27, 10.338], [2.252, 8.38, 9.718], [9.777, 0.232, 5.737], [7.7, 5.01, 11.898], [1.121, 2.605, 8.514], [9.011, 0.085, 13.246], [4.651, 5.591, 5.197], [5.046, 5.304, 8.352], [5.757, 1.38, 6.512], [9.722, 9.389, 9.741], [10.267, 6.33, 7.553], [8.807, 0.24, 10.22], [6.161, 8.542, 7.855], [0.676, 4.146, 8.357], [2.826, 5.49, 12.95], [8.3, 8.687, 6.185], [2.06, 7.514, 8.338], [2.782, 2.344, 6.121], [4.853, 7.051, 12.236], [6.246, 7.569, 5.412], [6.214, 5.723, 7.32], [8.997, 8.165, 10.384], [0.912, 9.327, 9.908], [9.248, 5.082, 11.501], [2.756, 3.814, 5.433], [6.211, 10.37, 6.038], [6.476, 1.547, 10.522], [10.495, 1.789, 7.672], [9.468, 9.701, 8.191], [2.093, 6.323, 6.028], [4.251, 1.66, 5.899], [3.774, 9.011, 9.36], [1.361, 1.952, 9.952], [6.251, 9.329, 10.258], [6.706, 8.83, 6.358], [8.045, 3.649, 6.054], [3.248, 6.978, 12.432], [5.382, 3.157, 14.584], [3.29, 5.213, 6.016], [8.129, 7.46, 13.965], [2.018, 2.402, 12.303], [5.075, 6.705, 9.33], [2.605, 1.634, 10.958], [5.51, 3.98, 9.276], [0.621, 3.073, 14.313], [10.145, 3.767, 11.928], [1.117, 7.121, 7.067], [5.384, 4.461, 15.57], [1.428, 1.684, 5.472], [7.371, 4.934, 5.225], [9.78, 4.975, 8.319], [0.443, 2.644, 12.773], [6.162, 5.963, 5.714], [6.855, 2.518, 6.077], [9.676, 9.382, 6.621], [8.59, 4.231, 7.494], [10.389, 1.69, 6.041], [5.269, 8.399, 9.197], [3.717, 4.89, 7.546], [0.492, 8.458, 6.375], [7.278, 0.11, 10.744], [9.364, 5.216, 9.864], [5.407, 2.326, 9.522], [9.685, 7.515, 13.506], [3.445, 9.023, 23.803], [3.466, 4.217, 18.343], [6.934, 2.703, 19.944], [3.446, 2.728, 19.798], [1.696, 2.622, 23.372], [1.697, 7.871, 23.37], [10.485, 4.261, 18.407], [6.948, 6.582, 23.739], [3.394, 5.465, 20.086], [3.445, 5.207, 22.272], [5.196, 7.87, 23.371], [1.633, 0.246, 18.135], [10.202, 4.615, 16.373], [5.245, 2.885, 18.01], [6.953, 5.481, 20.172], [10.45, 10.457, 22.272], [8.832, 0.254, 18.055], [10.432, 7.999, 19.944], [10.444, 3.772, 23.796], [5.195, 9.337, 21.983], [1.685, 1.657, 19.614], [5.199, 1.579, 19.63], [5.173, 6.872, 19.667], [10.466, 9.427, 18.537], [6.907, 4.164, 18.517], [8.603, 5.515, 18.254], [10.447, 6.583, 23.739], [3.448, 1.332, 23.745], [1.697, 4.086, 21.981], [6.945, 9.415, 18.188], [3.397, 9.423, 18.546], [8.699, 9.341, 21.979], [1.698, 1.36, 21.791], [8.7, 6.612, 21.785], [8.696, 2.62, 23.365], [10.447, 9.024, 23.796], [8.688, 1.582, 19.646], [6.944, 3.771, 23.792], [5.193, 1.358, 21.785], [6.948, 1.331, 23.736], [8.664, 6.895, 19.699], [1.709, 6.833, 19.649], [5.196, 6.609, 21.787], [10.45, 2.719, 19.861], [5.195, 2.621, 23.366], [8.696, 4.089, 21.978], [8.702, 1.361, 21.783], [10.446, 5.206, 22.27], [1.699, 6.608, 21.787], [6.947, 10.455, 22.27], [10.43, 0.189, 20.128], [3.446, 3.774, 23.798], [1.749, 5.525, 18.083], [6.945, 5.206, 22.27], [3.446, 10.456, 22.276], [10.483, 5.485, 20.078], [5.083, 0.255, 18.064], [6.933, 7.976, 19.711], [5.02, 8.224, 18.018], [3.44, 0.207, 20.114], [1.699, 9.335, 21.979], [8.698, 7.873, 23.367], [6.948, 0.187, 19.975], [3.446, 6.581, 23.742], [10.447, 1.332, 23.742], [5.194, 4.088, 21.976], [3.419, 8.01, 19.984], [6.947, 9.022, 23.796], [8.688, 2.988, 18.104], [1.645, 3.024, 17.989], [6.82, 4.365, 16.433], [8.798, 8.175, 17.926], [5.666, 1.084, 15.756], [8.503, 6.22, 16.006], [5.089, 8.11, 14.979], [10.216, 1.14, 12.697], [5.338, 4.561, 12.511], [2.858, 8.01, 13.663], [3.84, 4.497, 16.25], [6.67, 9.532, 16.244], [1.66, 5.136, 15.024], [2.179, 10.137, 13.503], [0.058, 6.958, 14.761], [2.869, 0.148, 11.468], [5.63, 5.813, 14.732], [9.708, 2.079, 16.083], [1.697, 8.274, 18.092], [7.188, 7.414, 11.68], [5.214, 5.439, 18.305], [3.99, 10.438, 14.878]]}, "structure_after_r2SCAN": {"cell_angstrom": [10.5, 10.5, 29.0], "elements": "O O O O O O O O O Si O O Si Si O Si Si Si O O O O O O O Si O O O O O Si O O O O O O O O O O Si Si Si O Si O O O Si O O O Si Si O O Si Si Si O Si O Si Si O O Si O Si Si O Hf O O Hf Hf Hf O O Hf Hf O O O O Hf O O O O Hf Hf Hf Hf Hf O O O O Hf Hf O O O Hf O Hf O O O Hf Hf O O Hf O O Hf O Hf O O O Hf Hf O O O O O O Hf O O O O O O O O O O La La Sr O Sr O O O La La O O O Sr O Sr O O", "tags": "011011101101010001010010001001110010000111001101111111010001000001001111211122121221111211221111112221122222122211212222221212211111221222121111111111111111111111", "positions_angstrom": [[2.528, 2.356, 7.74], [2.38, 7.485, 11.032], [9.875, 8.981, 12.955], [9.384, 2.866, 5.467], [8.883, 0.278, 14.703], [9.746, 6.229, 12.23], [7.548, 10.387, 12.408], [5.701, 1.542, 8.125], [3.986, 2.282, 10.362], [2.228, 8.395, 9.706], [9.777, 0.232, 5.737], [7.624, 4.718, 11.847], [1.121, 2.605, 8.514], [9.04, -0.066, 13.182], [4.651, 5.591, 5.197], [5.046, 5.304, 8.352], [5.757, 1.38, 6.512], [9.69, 9.321, 9.728], [10.267, 6.33, 7.553], [8.762, 0.126, 10.263], [6.161, 8.542, 7.855], [0.676, 4.146, 8.357], [2.697, 5.398, 12.824], [8.3, 8.687, 6.185], [2.06, 7.514, 8.338], [2.782, 2.344, 6.121], [4.776, 6.93, 12.115], [6.246, 7.569, 5.412], [6.214, 5.723, 7.32], [8.98, 8.039, 10.265], [0.87, 9.309, 9.899], [9.17, 4.869, 11.461], [2.756, 3.814, 5.433], [6.211, 10.37, 6.038], [6.455, 1.514, 10.519], [10.495, 1.789, 7.672], [9.468, 9.701, 8.191], [2.093, 6.323, 6.028], [4.251, 1.66, 5.899], [3.75, 9.014, 9.313], [1.367, 1.939, 9.937], [6.213, 9.291, 10.289], [6.706, 8.83, 6.358], [8.045, 3.649, 6.054], [3.168, 6.878, 12.366], [4.961, 3.25, 14.414], [3.29, 5.213, 6.016], [7.846, 7.42, 13.657], [1.993, 2.286, 12.298], [5.086, 6.709, 9.316], [2.602, 1.58, 10.938], [5.498, 3.978, 9.275], [0.493, 2.964, 14.251], [10.135, 3.602, 11.811], [1.117, 7.121, 7.067], [4.999, 4.526, 15.439], [1.428, 1.684, 5.472], [7.371, 4.934, 5.225], [9.78, 4.975, 8.319], [0.406, 2.509, 12.721], [6.162, 5.963, 5.714], [6.855, 2.518, 6.077], [9.676, 9.382, 6.621], [8.59, 4.231, 7.494], [10.389, 1.69, 6.041], [5.242, 8.417, 9.183], [3.717, 4.89, 7.546], [0.492, 8.458, 6.375], [7.236, 0.072, 10.791], [9.276, 5.149, 9.841], [5.402, 2.311, 9.526], [9.439, 7.411, 13.35], [2.971, 8.983, 23.631], [3.015, 4.199, 18.215], [6.464, 2.661, 19.79], [2.964, 2.7, 19.651], [1.222, 2.582, 23.201], [1.222, 7.831, 23.198], [10.015, 4.232, 18.242], [6.474, 6.542, 23.567], [2.918, 5.426, 19.921], [2.971, 5.167, 22.1], [4.722, 7.83, 23.199], [1.103, 0.242, 17.894], [9.796, 4.522, 16.182], [4.764, 2.861, 17.88], [6.523, 5.448, 20.004], [9.975, 10.418, 22.1], [8.381, 0.223, 17.938], [9.962, 7.96, 19.77], [9.97, 3.733, 23.624], [4.72, 9.298, 21.811], [1.218, 1.603, 19.438], [4.708, 1.548, 19.488], [4.74, 6.861, 19.508], [9.984, 9.384, 18.366], [6.469, 4.119, 18.379], [8.158, 5.485, 18.052], [9.973, 6.544, 23.567], [2.973, 1.293, 23.573], [1.222, 4.047, 21.809], [6.516, 9.402, 18.035], [2.944, 9.367, 18.371], [8.224, 9.302, 21.807], [1.224, 1.32, 21.619], [8.225, 6.572, 21.613], [8.222, 2.58, 23.194], [9.973, 8.985, 23.625], [8.228, 1.553, 19.486], [6.469, 3.731, 23.62], [4.718, 1.319, 21.613], [6.473, 1.292, 23.564], [8.199, 6.861, 19.522], [1.243, 6.799, 19.475], [4.722, 6.57, 21.615], [10.003, 2.687, 19.686], [4.72, 2.581, 23.194], [8.221, 4.05, 21.806], [8.227, 1.322, 21.611], [9.971, 5.166, 22.099], [1.224, 6.569, 21.616], [6.472, 10.415, 22.098], [9.989, 0.151, 19.964], [2.972, 3.734, 23.626], [1.301, 5.494, 17.897], [6.471, 5.167, 22.099], [2.972, 10.416, 22.104], [10.018, 5.45, 19.901], [4.524, 0.256, 17.926], [6.495, 7.953, 19.594], [4.628, 8.238, 17.914], [2.922, 0.159, 19.94], [1.225, 9.295, 21.807], [8.223, 7.834, 23.195], [6.459, 0.155, 19.792], [2.972, 6.542, 23.571], [9.972, 1.292, 23.57], [4.719, 4.048, 21.804], [2.958, 7.962, 19.804], [6.472, 8.983, 23.624], [8.251, 2.947, 17.949], [1.198, 2.982, 17.804], [6.383, 4.244, 16.318], [8.295, 8.155, 17.767], [5.062, 1.218, 15.762], [8.059, 6.027, 15.757], [5.223, 8.274, 14.39], [10.198, 1.007, 12.572], [5.109, 4.435, 12.37], [2.818, 7.895, 13.602], [3.459, 4.546, 16.102], [6.253, 9.736, 16.106], [1.34, 5.131, 14.932], [1.956, 9.968, 13.337], [-0.289, 6.914, 14.682], [2.865, 0.075, 11.349], [5.442, 5.901, 14.72], [9.749, 1.882, 16.119], [1.23, 8.244, 17.936], [7.128, 7.06, 11.274], [4.776, 5.407, 18.174], [3.617, 10.445, 14.713]]}, "run_times": ["melt and quench of 2 cells with the learned potential PET-MAD, 64 runs (162 atoms): 2,197 to 5,242 s each on 4 vCPUs (AMD EPYC, Intel Xeon).", "r²SCAN relaxation, 128 runs (162 atoms): 117 to 1,333 s each on 16 vCPUs (AMD EPYC, Intel Xeon).", "HSE06 single point, 4 runs (162 atoms): 443 to 691 s each on 16 vCPUs (AMD EPYC)."]}